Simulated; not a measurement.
{"material": "amorphous Sn₅₈Al₂₃In₁₉ oxide", "nominal_atomic_percent": {"Al": 8.24, "In": 6.81, "O": 64.16, "Sn": 20.79}, "how_its_cells_were_made": "The learned potential PET-MAD-S 1.6 cooled 6 melts of about 101 atoms (starting temperature 3500 to 3600 K) at 76 to 80 K/ps, with its pressure corrected to DFT's, to 45% of their starting temperature, and then to 300 K in a few ps. VASP, in r²SCAN+rVV10 without spin, then relaxed each glass's atoms and volume at 0 K. Springs kept the hot anions from pairing. So fast a quench leaves more disorder than a real glass has, and the composition may really crystallise or unmix.", "cell": "Number 5 of 6. One cell's values scatter about the glass's.", "atoms_in_the_cell": {"Al": 9, "In": 7, "O": 66, "Sn": 21}, "structure": {"method": "A learned potential's quench, last relaxed in r²SCAN+rVV10 by our DFT code.", "cubic_cell_side_angstrom": 10.763, "positions_angstrom": {"Al": [[0.49, 9.91, 7.18], [8.74, 5.97, 0.84], [5.2, 0.97, 0.8], [6.45, 10.17, 8.85], [10.7, 9.76, 0.85], [6.59, 2.63, 9.12], [2.67, 2.11, 1.58], [0.38, 1.54, 0.34], [4.56, 9.04, 3.1]], "In": [[10.46, 6.19, 6.58], [3.27, 3.43, 9.36], [10.64, 4.08, 9.42], [7.04, 7.71, 5.91], [6.78, 5.99, 8.97], [6.1, 6.55, 3.0], [7.27, 10.7, 5.56]], "O": [[7.37, 7.09, 1.43], [0.26, 8.13, 7.73], [5.67, 8.17, 4.21], [10.6, 7.22, 4.64], [5.15, 10.57, 2.43], [7.33, 1.04, 8.86], [4.8, 7.93, 1.68], [0.96, 9.44, 5.49], [2.12, 9.79, 7.96], [1.79, 3.43, 5.04], [5.66, 7.48, 9.96], [1.79, 6.22, 6.13], [1.01, 10.74, 10.56], [6.85, 1.87, 1.12], [6.98, 4.16, 9.99], [5.13, 0.03, 5.37], [0.21, 9.41, 2.62], [4.4, 4.95, 10.67], [0.36, 1.01, 7.35], [6.76, 9.44, 7.17], [2.14, 3.82, 2.35], [1.44, 3.7, 8.07], [4.65, 10.21, 8.48], [4.56, 2.44, 1.91], [8.48, 6.94, 7.3], [8.44, 9.09, 4.96], [6.96, 1.22, 3.9], [7.95, 6.53, 4.11], [1.83, 2.74, 0.01], [3.08, 1.56, 8.32], [2.91, 1.19, 3.22], [1.94, 6.36, 0.37], [9.6, 10.02, 8.02], [9.02, 3.35, 8.14], [3.93, 4.35, 7.47], [2.65, 0.69, 5.72], [10.51, 8.4, 10.44], [7.06, 4.04, 4.95], [3.08, 6.65, 8.84], [2.86, 9.12, 3.63], [5.13, 2.37, 10.11], [10.21, 4.84, 0.57], [0.9, 1.63, 2.02], [3.44, 0.71, 0.55], [5.84, 10.34, 10.65], [6.46, 3.14, 7.39], [7.67, 4.7, 1.84], [9.65, 0.45, 1.0], [4.98, 4.9, 2.6], [7.97, 9.58, 2.18], [4.46, 3.01, 4.76], [7.72, 9.15, 9.7], [10.04, 2.14, 9.93], [8.52, 6.51, 9.92], [2.25, 6.3, 3.28], [0.12, 5.98, 8.7], [2.76, 8.67, 10.39], [5.84, 6.18, 7.07], [10.61, 4.7, 3.3], [9.6, 4.48, 5.55], [4.32, 5.65, 5.1], [3.54, 8.19, 6.12], [8.57, 1.33, 6.36], [9.89, 6.89, 1.97], [0.13, 1.15, 4.6], [9.12, 2.63, 3.18]], "Sn": [[9.33, 1.21, 8.32], [5.84, 3.83, 0.98], [0.84, 5.65, 1.85], [3.76, 10.12, 6.71], [0.42, 2.81, 3.59], [3.27, 4.51, 3.82], [6.71, 8.74, 0.65], [1.51, 10.69, 3.95], [8.62, 4.62, 3.65], [1.81, 7.7, 4.76], [8.2, 0.97, 2.28], [9.32, 8.24, 3.39], [9.2, 8.14, 8.82], [3.61, 6.35, 6.98], [3.91, 6.96, 0.02], [8.28, 3.25, 6.35], [4.87, 1.3, 3.78], [1.31, 7.49, 9.42], [1.85, 2.23, 6.79], [5.38, 4.2, 6.1], [2.88, 10.62, 9.64]]}}, "density": {"method": "The volume that VASP's r²SCAN+rVV10 gave after the learned potential's quench.", "known_error": "It was 4% from the measured density (root mean square) in 45 oxide glasses and dense films.", "g_per_cm3": 6.12}, "thermal_conductivity": {"method": "Calculated by the harmonic theory of Allen and Feldman, in r²SCAN+rVV10 without spin, by our plane-wave PAW DFT code. That relaxed the cell's atoms again at its volume, to 0.003 eV/Å, and found its force constants by perturbation theory, at 500 eV and Γ. They were interpolated to 4×4×4 wavevectors, with the long-ranged forces of the Born charges. A mode's diffusivity sums its couplings to the others by the heat flux, and we gave that sum's delta function a Gaussian's standard deviation of 1.2 meV, which is four spacings of the lower half of the modes. The modes have Bose–Einstein statistics, and the structure is frozen at every temperature. Anharmonicity, the long free paths of sound waves, any electrons' heat and a film's interfaces are left out.", "known_error": "It usually reads low, and it failed its check on films. For about 55 bulk oxide glasses at room temperature, it gave a median 0.8 of the measured value, and 0.65 to 1.1 for eight in ten. About a quarter of those were measured as diffusivities, which we multiplied by our own heat capacities. For 19 oxide and nitride films the median was 0.8 too, but that range was 0.5 to 1.6, and it predicted the changes between one laboratory's films no better than assuming none. In–Zn and In–Ga–Zn oxides read 0.45 to 0.75, and no oxide of Hf or Zr could be checked. Other temperatures are nearly unchecked, and the cold values can be much lower still, as Si₃N₄'s was at 100 K.", "at_300_k_w_per_m_k": 0.841, "along_x_y_and_z_at_300_k_w_per_m_k": [0.862, 0.815, 0.846], "by_temperature_w_per_m_k": {"100 K": 0.417, "150 K": 0.576, "200 K": 0.694, "250 K": 0.78, "300 K": 0.841, "400 K": 0.918, "500 K": 0.961, "600 K": 0.987}}, "dielectric_response": {"method": "Perturbation theory in r²SCAN+rVV10 by our DFT code, on a shifted 2×2×2 mesh, with the ions' part from the harmonic modes at Γ. One soft mode can dominate that part in a cell.", "known_error": "These weren't themselves checked against measurements. In 356 oxide cells both constants were a median 2% above those of a method in VASP, whose static constant erred by about 25% against measured oxides. That one was 1.6 to 1.8 times too high for five of nine films with much La or Zr, and only 0.4 to 0.6 of the four highest measured constants, those of Nb₂O₅, SrTa₂O₆, LaLuO₃ and a bismuth borate.", "electronic_dielectric_constant": 4.08, "static_dielectric_constant": 13.7, "mean_born_charges_e": {"Al": 3.01, "In": 3.29, "O": -2.06, "Sn": 4.09}}, "run_times": ["r²SCAN+rVV10 relaxation, perturbation theory with a field and Allen–Feldman sums in our DFT code (103 atoms): 525 s on 16 vCPUs (AMD EPYC)."]}